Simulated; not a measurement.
{"formula": "CaFeF4", "space_group": "C2/c", "property": "band gap", "method": {"name": "HSE06, without phonons or spin–orbit coupling", "program": "dft", "known_error": "In our tests on 44 magnetic insulators of 3d metals, HSE06 missed the measured gap, mostly an edge of absorption, by 0.7 eV on average, and was usually too wide."}, "notes": ["The least direct gap is taken within one spin.", "HSE06's band edges were sought on its k-mesh, at points where the ground state's bands lie at or near their edges, and where its own levels pointed to a narrower gap. So a place that symmetry doesn't fix is usually taken from those bands, and is only rough.", "Excitations within a partly filled d shell can absorb light far below this gap.", "Coordinates of k are in the reciprocal axes of the conventional cell.", "The remaining notes are on the crystal's structure and ground state.", "r²SCAN+U can choose the wrong magnetic order, or give one to a crystal that really has none."], "caution": "The crystal's structure or ground state is in some doubt; see the notes after the results.", "values": {"band_gap_eV": 3.97, "gap_type": "indirect, but nearly direct", "valence_top_at": "near k = (0.39, 0.98, −0.08)", "conduction_bottom_at": "Γ", "least_direct_gap_eV": 3.99, "least_direct_gap_at": "Γ", "sizes_of_the_largest_moments_within_atomic_spheres_μB": {"Fe": 3.45}}, "structure": {"cell": {"a": 7.111, "b": 10.948, "c": 5.28, "beta": 131.45}, "sites": [["Ca", "4e", 0, 0.1332, 0.25], ["Fe", "4e", 0, 0.5966, 0.25], ["F", "8f", 0.1552, 0.2866, 0.6422], ["F", "8f", 0.2468, 0.4721, 0.2341]], "relaxed_in": "r²SCAN+U (U = 2.5 eV on Fe)", "starting_structure": "a calculated one from the Alexandria database"}, "ground_state": {"method": "r²SCAN+U", "program": "dft", "energy_above_hull_meV_per_atom": 24, "band_gap_eV": 3.2, "magnetic_order": "ferromagnetic", "kind_of_order_is_decided_in_this_method": false}, "notes_on_the_results": {"notes": ["Both edges belong to the minority spin.", "The remaining notes are on the crystal's structure and ground state.", "The magnetic order is undecided, since the lowest states are too close to rank with confidence."]}, "run_times": {"this_property": ["HSE06 single point with band energies (12 atoms, 45 k-points, bands at 6 k-points, spin-polarised): 34 s on 16 vCPUs (AMD EPYC)."]}}